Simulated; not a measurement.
{"material": "amorphous SiO₂/largely crystalline HfO₂ with an oxide layer of 75% Dy and 25% La", "family": "dipole layers between amorphous silica and largely crystalline hafnia", "design": {"dopant": "La", "codopant": "Dy", "share": 75}, "added_cations_1e14_per_cm2": {"Dy": 5.44, "La": 1.81}, "method": "Learned potentials made this structure. NEP89 quenched the two films, and PET-MAD relaxed them, and then, with every mass set to 25 u, melted the middle of the stack at 5000 K, held it at 3200 K for 4.5 ps, cooled it to 1400 K in 9 ps and then to 100 K, and relaxed it. r²SCAN in our DFT code at 500 eV (PAW, Γ point, dipole correction) then relaxed it for up to 12 steps, towards 0.12 eV/Å. Atoms tagged 0 stayed where the potentials put them, and those tagged 2 moved as one body. The undoped stacks' and crystalline oxides' values were calculated beforehand in our DFT code, with the same PAW files. A threshold shift is the vacuum step of a blank, which is the same stack with a layer of HfO₂, less this stack's. The learned potential is poor for open 4f shells, so it melted Y in place of Dy, and only the DFT relaxation tells the two apart. There Dy is trivalent, with its 4f electrons held in the core, so their levels are left out of the gap.", "check_against_measurements": "This method missed its check: for six elements, differences between mean shifts were 0.32 V off, where 0.25 was allowed and predicting no change gives 0.44. That supports a large change's direction, and not its size. The other quantities are unchecked. Measured with Dy alone, in other stacks: about −0.25 V from a 1 nm cap, of which an unknown share reached the interface (Van Elshocht et al., Journal of Vacuum Science and Technology B 27, 209, 2009).", "limits": "There is no silicon channel, gate metal or fixed charge, and the layer was put at the interface by hand. The potentials have no explicit long-range electrostatics. PET-MAD's energies favour large dipoles more than r²SCAN's do, so it probably exaggerates differences between layers. The slab's free faces can set its gap. The melt's height is fixed by an assumed volume for each oxide, which the added thickness mostly repeats.", "note": "This is one small glass. Its step scatters from glass to glass by 0.6 to 1.2 V, depending on the layer, so only the mean of many is a prediction. A state's shares are as our DFT code divides it among the atoms, and another division would give other shares.", "caution": "Some of these results are doubtful; see the notes after them.", "zero_of_the_shifts": "The blank only adds HfO₂ to HfO₂, which should shift nothing, yet its vacuum step lies 0.26 ± 0.05 V from that of the stack with no layer, for an unknown cause. So the zero of these shifts is unsure by about that much, and those from the blank were mostly more negative than the measured ones.", "threshold_shift_of_all_cells_V": {"mean": -0.403, "standard_error": 0.076, "cells": 128, "mean_from_the_stack_with_no_layer": -0.138}, "r2SCAN": {"vacuum_step_hafnia_less_silica_eV": -0.309, "slab_gap_eV": 3.932, "highest_filled_state_shares": {"O": 0.95, "Si": 0.0, "Hf": 0.05, "Dy": 0.0, "La": 0.0}, "lowest_empty_state_shares": {"O": 0.43, "Si": 0.01, "Hf": 0.36, "Dy": 0.19, "La": 0.02}, "threshold_shift_V": -0.488, "largest_force_left_eV_per_angstrom": 0.043, "dopants": {"Dy": {"effective_coordination_number": 5.52, "oxygen_bond_angstrom": 2.263, "share_of_its_oxygens_on_Si": 0.37, "share_of_its_oxygens_on_Hf": 0.77}, "La": {"effective_coordination_number": 5.51, "oxygen_bond_angstrom": 2.452, "share_of_its_oxygens_on_Si": 0.27, "share_of_its_oxygens_on_Hf": 0.91}}, "Si_O_Si_bridges": 41, "oxygens_on_one_Si": 14, "O_O_bonds": 0}, "structure_from_the_learned_potentials": {"cell_angstrom": [10.5, 10.5, 29.0], "elements": "O Si O O Si O O O Si O O O Si Si O O Si O O Si Si Si O O O O O O O Si Si O O Si O Si Si O Si O O O O O O O Si O O Si O Si O Si O Si O O O Si O O O Si O O Si Si O O O O O O Hf O O Hf O Hf O Hf O O Hf O O O O O O Hf O O Hf Hf O O Hf O Hf O O O O O O Hf Hf Hf O Hf O Hf Hf O Hf O O O O Hf O O O Hf Hf O O Hf O O O Hf O O Hf O O O Hf O O O Dy O Dy O Dy La O O Dy O Dy O O O La O Dy O O O", "tags": "11101001111001111000000001101101110011010000100011111010011010010000101122212222121121212211212111112211211111222112112211221221122212111222122111111111111111111111", "positions_angstrom": [[9.714, 10.043, 12.958], [8.613, 9.493, 11.984], [5.922, 6.129, 9.176], [5.727, 4.44, 7.364], [0.398, 4.402, 11.577], [9.86, 3.636, 5.965], [4.069, 10.345, 7.703], [9.29, 9.219, 10.527], [8.244, 3.106, 10.405], [7.032, 3.995, 9.806], [4.026, 3.512, 13.771], [3.89, 1.062, 5.361], [5.192, 7.603, 6.149], [5.152, 0.659, 13.86], [9.401, 3.753, 11.273], [3.279, 5.66, 9.057], [1.687, 5.947, 9.296], [2.062, 2.992, 5.714], [9.553, 6.292, 6.123], [6.739, 4.906, 8.522], [4.602, 10.347, 6.158], [10.162, 10.208, 6.591], [0.714, 2.523, 7.901], [4.682, 3.587, 5.277], [3.867, 2.398, 7.619], [2.871, 8.341, 12.576], [2.018, 0.77, 12.372], [0.279, 1.008, 5.793], [8.869, 2.2, 9.227], [8.362, 8.493, 9.42], [3.622, 2.554, 6.0], [0.118, 5.726, 12.432], [7.288, 2.255, 11.454], [2.714, 8.227, 10.917], [6.201, 0.14, 6.326], [4.479, 6.776, 8.992], [7.34, 5.153, 15.936], [0.591, 1.359, 10.299], [4.22, 1.172, 8.645], [3.142, 1.344, 9.845], [7.399, 4.626, 5.389], [4.439, 8.884, 5.451], [8.222, 4.952, 7.836], [5.248, 6.187, 5.354], [5.636, 1.094, 9.574], [1.017, 6.368, 7.83], [5.783, 4.693, 5.772], [9.318, 7.638, 8.458], [9.965, 9.05, 15.595], [7.038, 7.006, 11.888], [2.081, 9.612, 10.414], [1.982, 0.684, 10.767], [8.087, 8.053, 12.717], [8.778, 4.847, 6.289], [4.129, 7.885, 10.148], [7.301, 9.563, 6.828], [8.658, 9.953, 6.05], [7.201, 10.226, 11.508], [9.989, 2.246, 16.945], [10.303, 7.266, 7.214], [5.139, 1.209, 12.239], [10.142, 0.188, 8.145], [4.367, 7.405, 7.519], [6.27, 0.984, 11.09], [7.586, 9.566, 8.431], [0.325, 8.695, 6.56], [10.347, 1.604, 8.912], [0.586, 2.57, 6.285], [5.034, 8.256, 15.908], [6.732, 8.081, 6.426], [7.412, 7.534, 10.374], [1.636, 7.147, 10.397], [8.767, 9.752, 21.709], [5.268, 7.029, 21.908], [1.768, 8.503, 23.294], [7.362, 4.77, 17.511], [3.51, 2.107, 23.718], [0.014, 0.667, 22.188], [5.261, 4.5, 21.711], [0.014, 5.916, 22.195], [7.054, 0.464, 20.001], [5.27, 8.502, 23.298], [7.456, 5.535, 12.442], [10.468, 0.494, 20.074], [7.016, 0.665, 22.195], [0.171, 4.6, 17.956], [7.014, 2.105, 23.723], [9.134, 7.094, 18.089], [0.018, 9.798, 23.661], [1.766, 7.028, 21.906], [0.245, 9.223, 18.143], [5.24, 5.078, 19.275], [1.764, 1.779, 21.902], [3.591, 0.571, 20.03], [8.762, 3.252, 23.299], [5.357, 9.852, 19.443], [3.562, 5.839, 20.066], [0.971, 0.986, 14.959], [3.615, 1.96, 18.337], [2.034, 8.494, 15.917], [1.762, 3.251, 23.295], [7.021, 9.798, 23.671], [8.574, 4.314, 15.146], [4.385, 5.634, 17.465], [3.517, 7.359, 23.718], [10.494, 5.829, 20.134], [6.738, 8.709, 18.55], [2.28, 2.279, 13.824], [8.754, 5.308, 19.143], [3.516, 7.545, 16.975], [0.014, 2.104, 23.719], [3.516, 5.916, 22.193], [8.767, 7.029, 21.907], [0.069, 0.285, 16.706], [1.747, 5.29, 19.365], [8.764, 1.782, 21.906], [3.896, 4.474, 15.578], [8.719, 3.289, 19.269], [3.52, 9.801, 23.669], [0.019, 7.356, 23.722], [1.733, 0.936, 17.934], [0.22, 7.565, 16.872], [5.273, 9.75, 21.713], [5.266, 1.778, 21.909], [5.213, 3.164, 19.066], [8.769, 8.502, 23.296], [7.015, 5.914, 22.196], [7.574, 6.693, 15.508], [1.798, 6.757, 17.972], [3.515, 0.665, 22.192], [7.005, 4.547, 23.672], [1.772, 9.75, 21.708], [6.269, 1.642, 14.512], [5.262, 3.253, 23.297], [5.225, 0.655, 17.937], [6.983, 5.816, 19.992], [0.007, 4.054, 16.075], [8.756, 4.502, 21.714], [7.019, 7.355, 23.723], [1.762, 4.5, 21.712], [4.43, 7.916, 13.897], [0.007, 4.547, 23.668], [3.511, 4.55, 23.669], [1.804, 3.756, 15.296], [8.74, 9.432, 19.401], [0.981, 4.702, 10.054], [0.23, 2.422, 19.104], [1.294, 3.365, 12.433], [6.193, 3.439, 13.327], [7.198, 8.938, 16.246], [2.262, 3.38, 19.109], [5.539, 7.182, 12.467], [1.149, 9.651, 13.876], [3.77, 8.675, 18.652], [9.159, 6.266, 13.811], [8.58, 0.116, 17.459], [3.944, 2.839, 16.653], [3.639, 0.802, 14.373], [7.197, 2.086, 18.049], [5.981, 4.575, 15.231], [1.894, 9.735, 19.468], [5.604, 9.611, 13.883], [3.571, 6.402, 14.963], [0.035, 6.052, 15.544]]}, "structure_after_r2SCAN": {"cell_angstrom": [10.5, 10.5, 29.0], "elements": "O Si O O Si O O O Si O O O Si Si O O Si O O Si Si Si O O O O O O O Si Si O O Si O Si Si O Si O O O O O O O Si O O Si O Si O Si O Si O O O Si O O O Si O O Si Si O O O O O O Hf O O Hf O Hf O Hf O O Hf O O O O O O Hf O O Hf Hf O O Hf O Hf O O O O O O Hf Hf Hf O Hf O Hf Hf O Hf O O O O Hf O O O Hf Hf O O Hf O O O Hf O O Hf O O O Hf O O O Dy O Dy O Dy La O O Dy O Dy O O O La O Dy O O O", "tags": "11101001111001111000000001101101110011010000100011111010011010010000101122212222121121212211212111112211211111222112112211221221122212111222122111111111111111111111", "positions_angstrom": [[9.708, 10.296, 12.819], [8.629, 9.666, 11.879], [5.918, 6.121, 9.186], [5.727, 4.44, 7.364], [0.415, 4.447, 11.499], [9.86, 3.636, 5.965], [4.069, 10.345, 7.703], [9.335, 9.277, 10.466], [8.275, 3.133, 10.369], [7.031, 4.003, 9.804], [4.087, 3.82, 13.526], [3.89, 1.062, 5.361], [5.192, 7.603, 6.149], [5.276, 0.943, 13.783], [9.411, 3.816, 11.226], [3.285, 5.666, 9.065], [1.698, 5.985, 9.281], [2.062, 2.992, 5.714], [9.553, 6.292, 6.123], [6.739, 4.906, 8.522], [4.602, 10.347, 6.158], [10.162, 10.208, 6.591], [0.714, 2.523, 7.901], [4.682, 3.587, 5.277], [3.867, 2.398, 7.619], [2.87, 8.544, 12.47], [2.136, 0.879, 12.319], [0.279, 1.008, 5.793], [8.871, 2.219, 9.186], [8.389, 8.533, 9.397], [3.622, 2.554, 6.0], [0.164, 5.766, 12.353], [7.348, 2.295, 11.425], [2.706, 8.321, 10.842], [6.201, 0.14, 6.326], [4.479, 6.776, 8.992], [7.333, 5.553, 15.7], [0.587, 1.396, 10.299], [4.22, 1.172, 8.645], [3.16, 1.408, 9.83], [7.399, 4.626, 5.389], [4.439, 8.884, 5.451], [8.222, 4.952, 7.836], [5.248, 6.187, 5.354], [5.656, 1.164, 9.504], [1.017, 6.368, 7.83], [5.783, 4.693, 5.772], [9.318, 7.638, 8.458], [9.99, 9.463, 15.402], [7.02, 7.194, 11.827], [2.059, 9.69, 10.305], [2.002, 0.749, 10.734], [8.104, 8.24, 12.608], [8.778, 4.847, 6.289], [4.121, 7.931, 10.097], [7.301, 9.563, 6.828], [8.658, 9.953, 6.05], [7.2, 10.304, 11.354], [10.042, 2.716, 16.666], [10.303, 7.266, 7.214], [5.156, 1.362, 12.136], [10.142, 0.188, 8.145], [4.367, 7.405, 7.519], [6.288, 1.085, 11.016], [7.586, 9.566, 8.431], [0.325, 8.695, 6.56], [10.347, 1.604, 8.912], [0.586, 2.57, 6.285], [5.082, 8.589, 15.772], [6.732, 8.081, 6.426], [7.382, 7.627, 10.301], [1.642, 7.205, 10.358], [8.768, 10.419, 21.367], [5.268, 7.696, 21.566], [1.769, 9.171, 22.952], [7.29, 5.247, 17.287], [3.51, 2.775, 23.376], [0.015, 1.334, 21.846], [5.261, 5.167, 21.369], [0.015, 6.583, 21.853], [7.064, 1.058, 19.67], [5.27, 9.17, 22.956], [7.448, 5.722, 12.341], [10.468, 1.05, 19.747], [7.016, 1.332, 21.853], [0.259, 5.09, 17.677], [7.014, 2.772, 23.381], [9.061, 7.553, 17.736], [0.018, 10.466, 23.319], [1.766, 7.696, 21.564], [0.224, 9.683, 17.919], [5.253, 5.548, 19.02], [1.765, 2.447, 21.56], [3.595, 1.12, 19.717], [8.762, 3.919, 22.957], [5.374, 10.387, 19.153], [3.582, 6.412, 19.749], [1.044, 1.293, 14.772], [3.64, 2.451, 18.05], [2.077, 8.893, 15.672], [1.762, 3.918, 22.953], [7.021, 10.466, 23.329], [8.614, 4.717, 14.988], [4.312, 6.02, 17.212], [3.518, 8.026, 23.376], [10.49, 6.42, 19.803], [6.772, 9.218, 18.355], [2.399, 2.498, 13.721], [8.741, 5.798, 18.902], [3.513, 7.963, 16.802], [0.014, 2.772, 23.377], [3.516, 6.583, 21.851], [8.767, 7.697, 21.565], [0.067, 0.73, 16.484], [1.769, 5.777, 19.136], [8.765, 2.449, 21.564], [3.909, 4.875, 15.302], [8.767, 3.806, 18.945], [3.52, 10.469, 23.327], [0.019, 8.024, 23.38], [1.746, 1.406, 17.66], [0.212, 7.992, 16.675], [5.273, 10.417, 21.371], [5.266, 2.445, 21.567], [5.222, 3.643, 18.77], [8.769, 9.17, 22.954], [7.015, 6.582, 21.854], [7.572, 7.067, 15.216], [1.786, 7.31, 17.814], [3.515, 1.333, 21.85], [7.006, 5.215, 23.33], [1.772, 10.418, 21.366], [6.366, 1.994, 14.361], [5.262, 3.92, 22.955], [5.248, 1.142, 17.626], [6.974, 6.381, 19.685], [0.08, 4.507, 15.821], [8.756, 5.169, 21.372], [7.02, 8.023, 23.381], [1.762, 5.167, 21.37], [4.469, 8.292, 13.788], [0.008, 5.214, 23.326], [3.511, 5.218, 23.327], [1.848, 4.121, 15.029], [8.741, 9.998, 19.15], [0.965, 4.738, 9.977], [0.283, 2.939, 18.776], [1.348, 3.413, 12.284], [6.221, 3.751, 13.116], [7.269, 9.282, 16.049], [2.316, 3.878, 18.825], [5.546, 7.447, 12.4], [1.156, 9.885, 13.768], [3.798, 9.19, 18.4], [9.216, 6.544, 13.624], [8.575, 0.598, 17.169], [3.959, 3.212, 16.31], [3.769, 1.04, 14.314], [7.211, 2.57, 17.699], [6.0, 4.933, 14.989], [1.918, 10.227, 19.174], [5.803, 9.917, 13.818], [3.559, 6.8, 14.755], [0.111, 6.503, 15.3]]}, "notes_on_the_results": {"known_limit": "Where our DFT code holds a lanthanide's 4f shell in the core, it uses pslibrary's PAW files with an added f projector. That projector was set by agreement with VASP, so a repeat in VASP isn't wholly independent. "}, "run_times": ["melt and quench of 2 cells with the learned potential PET-MAD, 64 runs (164 atoms): 2,496 to 7,906 s each on 4 vCPUs (AMD EPYC, Intel Xeon).", "r²SCAN relaxation in our DFT code, 128 runs (164 atoms): 144 to 1,318 s each on 16 vCPUs (AMD EPYC, Intel Xeon).", "HSE06 single point in our DFT code, 4 runs (164 atoms): 440 to 667 s each on 16 vCPUs (AMD EPYC)."]}